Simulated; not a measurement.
{"formula": "MgMnGaO4", "space_group": "P4_122", "property": "dielectric response", "method": {"name": "r²SCAN+U (U = 1.7 eV on Mn) finite displacements for the vibrations and the Born charges, by forces and Berry phases, and HSE06 perturbation theory for the electronic permittivity, at 0 K, in its magnetic order and averaged over that order's domains", "program": "dft", "known_error": "In our tests of this method on magnetic insulators in which HSE06 gave a value, most of them with a U, the electronic permittivity was typically 5% from the measured one (12 crystals, whose mean errors reached 10%), and the static one typically 7% (15, many measured at room temperature, whose mean errors reached 21%)."}, "notes": ["Perturbation theory here doesn't take r²SCAN with spin, so the electronic permittivity is HSE06's, on the same structure.", "The indices and the reflectance, at normal incidence, hold well below the gap and above the vibrations, and the polarisability is by Clausius and Mossotti's relation. A single permittivity is a mean over directions, and the single index and the reflectance follow from the mean electronic permittivity. The principal indices are listed lowest first, and the birefringence is their spread.", "Tensors have x along a and y in the plane of a and b, and a Born tensor is that of the atom at its site's listed position, with a row for each direction of the field. An element's sites are numbered in the structure's order.", "The listed frequencies are harmonic, at Γ and transverse, with each degenerate set given once. Stability away from Γ wasn't calculated.", "The static permittivity is for a cell that keeps its shape, so it leaves out any part from a piezoelectric strain.", "The remaining notes are on the crystal's structure and ground state.", "In our tests on oxides, the gap in r²SCAN with a U missed measured ones by 0.5 eV on average, and was about as often too wide as too narrow.", "r²SCAN+U can choose the wrong magnetic order, or give one to a crystal that really has none."], "caution": "Some of these results are doubtful; see the notes after them.", "values": {"static_permittivity": 9.9, "electronic_permittivity": 3.92, "ionic_permittivity": 5.98, "refractive_index": 1.98, "principal_refractive_indices": [1.887, 2.025, 2.025], "birefringence": 0.138, "reflectance_below_the_gap": 0.108, "electronic_polarisability_Å3_per_formula_unit": 8.53, "static_permittivity_tensor": [[9.48, 0, 0], [0, 9.48, 0], [0, 0, 10.7]], "electronic_permittivity_tensor": [[4.1, 0, 0], [0, 4.1, 0], [0, 0, 3.56]], "born_charges_e": [{"site": "Mg", "mean": 2.01, "tensor": [[2.39, 0, -0.18], [0, 1.56, 0], [0.02, 0, 2.09]]}, {"site": "Mn", "mean": 3.0, "tensor": [[2.99, 0, 0.24], [0, 3.45, 0], [-0.12, 0, 2.56]]}, {"site": "Ga", "mean": 3.18, "tensor": [[3.31, -0.01, 0.4], [-0.01, 3.31, -0.4], [-0.07, 0.07, 2.93]]}, {"site": "O1", "mean": -2.07, "tensor": [[-2.62, -0.51, -0.44], [-0.48, -1.86, -0.06], [-0.38, -0.03, -1.74]]}, {"site": "O2", "mean": -2.03, "tensor": [[-1.83, 0.5, 0.04], [0.51, -2.19, -0.3], [-0.02, -0.38, -2.05]]}], "infrared_active_frequencies_cm-1": [152, 167, 191, 200, 205, 208, 224, 254, 258, 285, 309, 310, 325, 338, 344, 359, 394, 417, 434, 452, 490, 499, 499, 510, 519, 537, 578, 601, 608, 686, 698], "permittivity_that_each_adds": [0.03, 0.07, 0.04, 0.24, 0.27, 0.01, 0.02, 0.05, 0.07, 0.0, 0.01, 0.0, 1.86, 0.03, 0.23, 0.0, 0.02, 0.0, 0.01, 0.2, 1.72, 0.0, 0.19, 0.0, 0.02, 0.0, 0.01, 0.71, 0.17, 0.01, 0.0], "other_optical_frequencies_cm-1": [131, 132, 153, 189, 191, 233, 245, 289, 310, 315, 324, 327, 330, 352, 423, 423, 443, 452, 473, 498, 516, 530, 542, 550, 557, 595, 602, 642, 700, 720], "highest_polar_longitudinal_frequency_cm-1": 763}, "structure": {"cell": {"a": 5.77, "c": 8.703}, "sites": [["Mg", "4a", 0, 0.2451, 0], ["Mn", "4b", 0.5, 0.2436, 0], ["Ga", "4c", 0.2568, 0.2568, 0.375], ["O", "8d", 0.0077, 0.2583, 0.752], ["O", "8d", 0.2587, 0.4802, 0.0008]], "relaxed_in": "r²SCAN+U (U = 1.7 eV on Mn)", "starting_structure": "a calculated one from the Open Quantum Materials Database"}, "ground_state": {"method": "r²SCAN+U", "program": "dft", "energy_above_hull_meV_per_atom": 10, "magnetic_order": "antiferromagnetic"}, "notes_on_the_results": {"notes": ["Of the 5.98 that the ions add to the mean permittivity, 1.86 comes from the vibration at 325 cm⁻¹ (kinetic energy 63% O, 26% Mn and 11% Mg), 1.72 from that at 490 cm⁻¹ (65% O, 17% Mg and 15% Mn) and 0.71 from that at 601 cm⁻¹ (81% O). The lowest vibration that adds 0.1 or more is at 200 cm⁻¹ (78% Ga and 16% O), and adds 0.24. The polar vibrations' mean frequency, weighted by what each adds and taken over inverse squares, is 352 cm⁻¹. That leaves out those under 191 cm⁻¹, which together add only 0.09.", "The lowest optical vibration's kinetic energy is 51% Ga, 26% Mn and 18% O, and the highest one's 100% O.", "Where the gap without exact exchange is narrow or closed, as it is here, HSE06's electronic permittivity can be far off.", "For comparison, the crystal was relaxed again and calculated wholly in PBEsol, with a U of 3.9 eV on Mn. Its volume there is 0.4% larger. Its gap on the k-mesh is then 1.36 eV. That gives a mean electronic permittivity of 4.60 and a static one of 10.7, with the lowest vibration at 125 cm⁻¹. That relaxation, and any run in PBEsol with phonons or Berry phases, count in this record's times, but not in its values.", "The remaining notes are on the crystal's structure and ground state.", "In rougher runs, whose k-points may differ, another magnetic order lies only 1.9 meV per Mn above the one that is given, and has a gap in r²SCAN+U that is about 0.5 eV narrower."]}, "run_times": {"this_property": ["r²SCAN+U finite-difference Γ-point phonons with their ground state (56 atoms, 36 k-points, spin-polarised): 30 min on 16 vCPUs (AMD EPYC).", "r²SCAN+U single point with Berry-phase polarisation, 43 runs (56 atoms, 4×4×4 k-mesh, spin-polarised): 53 s to 2.4 min each on 16 vCPUs (AMD EPYC), summing to 84 min.", "HSE06 single point (56 atoms, 8 k-points, spin-polarised): 17 min on 16 vCPUs (AMD EPYC).", "HSE06 DFPT permittivity and Born charges with their ground state (56 atoms, 8 k-points, further k-points of its own for the field's response, spin-polarised): 12 min on 32 vCPUs (AMD EPYC).", "PBEsol+U single point, 3 runs (56 atoms, spin-polarised): from 18 s (3×3×3 k-mesh) to 48 s (96 k-points) on 16 vCPUs (AMD EPYC), summing to 85 s.", "PBEsol+U search for the lowest filling of the orbitals (56 atoms, 4 k-points, spin-polarised, light settings): 51 s on 4 vCPUs (AMD EPYC).", "PBEsol+U relaxation (56 atoms, 3×3×3 k-mesh, spin-polarised, 5 steps): 38 s on 16 vCPUs (AMD EPYC).", "PBEsol+U single point with band energies, 3 runs (56 atoms, 96 k-points, spin-polarised): from 66 s (bands at 10 k-points) to 84 s (bands at 42 k-points) on 16 vCPUs (AMD EPYC), summing to 3.7 min.", "PBEsol+U DFPT Γ-point phonons, permittivity and Born charges with their ground state (56 atoms, 36 k-points, further k-points of its own for the field's response, spin-polarised): 15 min on 16 vCPUs (AMD EPYC).", "Together these used 47 vCPU-hours."]}}